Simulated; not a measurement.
{"formula": "Rb3PuBr6", "space_group": "P2_1/c", "property": "Bader charges", "method": {"name": "r²SCAN+U (U = 1 eV on Pu), with Bader's analysis of the density", "program": "our DFT code", "known_error": "In our tests on over 100 crystals, our DFT code's and VASP's mean charges of an element differed by 0.01 e in the median, and by about 0.3 e at most, in perchlorates, where our DFT code's match a calculation with all the electrons."}, "notes": ["A Bader charge is not an oxidation state: in a salt it's usually smaller, and in an alloy it also counts how the atoms share the space.", "Our own script averages the atoms' charges, and gives any maximum of the density on a bond between two like atoms of a non-metal or metalloid to those atoms.", "The values leave out spin–orbit coupling.", "The remaining notes are on the crystal's structure and ground state.", "With spin–orbit coupling a gap in r²SCAN+U is usually too narrow, so it needn't be nearer the real one than the gap without.", "r²SCAN+U can choose the wrong magnetic order, or give one to a crystal that really has none."], "caution": "The crystal's structure or ground state is in some doubt; see the notes after the results.", "structure": {"cell": {"a": 8.056, "b": 8.74, "c": 13.819, "beta": 123.28}, "sites": [["Rb", "2a", 0, 0, 0], ["Rb", "4e", 0.2105, 0.0807, 0.743], ["Pu", "2d", 0.5, 0, 0.5], ["Br", "4e", 0.1532, 0.1747, 0.4454], ["Br", "4e", 0.2624, 0.7237, 0.4245], ["Br", "4e", 0.402, 0.0578, 0.2694]], "relaxed_in": "r²SCAN+U (U = 1 eV on Pu)", "starting_structure": "a calculated one from the Alexandria database"}, "values": {"mean_charges_e": {"Rb": 0.86, "Pu": 1.96, "Br": -0.76}, "mean_basin_volumes_Å3": {"Rb": 30.3, "Pu": 21.5, "Br": 46.1}}, "ground_state": {"method": "r²SCAN+U", "program": "our DFT code", "energy_above_hull_meV_per_atom": 14, "magnetic_order": "ferromagnetic", "kind_of_order_is_decided_in_this_method": false}, "notes_on_the_results": {"notes": ["The basins leave out 4% of the cell, where the density is under 0.001 electrons per bohr³.", "The remaining notes are on the crystal's structure and ground state.", "The ground state's moments on plutonium are the spins alone, without the orbital moments that spin–orbit coupling brings. The real moments on plutonium, and their order, may be quite different, or they may vanish.", "The magnetic order is undecided, since the lowest states are too close to rank with confidence. The spins lie 8.1 Å or more apart and hardly couple, so they would be paramagnetic at all but the lowest temperatures."]}, "run_times": {"this_property": ["Our DFT code, r²SCAN+U single point with Bader charges (20 atoms, 60 k-points, spin-polarised): 37 s on 16 vCPUs (AMD EPYC)."]}}